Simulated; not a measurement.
{"formula": "Cu2CdGeS4", "space_group": "I-42m", "property": "infrared spectrum", "method": {"name": "r²SCAN, from the harmonic vibrations at Γ and the Born charges", "program": "dft", "known_error": "In our tests of r²SCAN on 200 measured infrared and Raman lines of 41 crystals, half of the frequencies were within 1.6% and nine in ten within 7%, soft ones worst, but no intensity was compared with a measurement."}, "notes": ["By symmetry, the optical modes are 2A1 + 2B1, seen in Raman spectra alone; 4B2 + 6E, seen in both Raman and infrared spectra; and A2, seen in neither.", "Only a few kinds of bond are examined in naming a mode's motion, so it may also stretch others.", "The lines are at their harmonic, transverse frequencies. Stability away from Γ wasn't calculated. Intensities are areas, averaged over directions and for a mole of the formula as it's written. A relative one has the largest as 100, and is null where symmetry forbids the line. Brackets give the direction of the field that is absorbed. Only the main shares of the kinetic energy are given.", "The remaining notes are on the crystal's structure and ground state.", "r²SCAN puts Cu's and Ag's filled d levels too high, so such a compound's gap is typically 0.6 to 1.1 eV too narrow, and can close."], "caution": "Some of these results are doubtful; see the notes after them.", "values": {"infrared_active_lines": 10, "strongest_line_cm-1": 359, "its_intensity_km_per_mol": 553, "total_intensity_km_per_mol": 1739, "highest_polar_longitudinal_frequency_cm-1": 388, "lines": [{"frequency_cm-1": 61, "symmetry": "E (⊥ c)", "relative_intensity": 2, "raman_active": true, "kinetic_energy": "Cd 44%, Cu 40%, S 16%"}, {"frequency_cm-1": 80, "symmetry": "B1", "relative_intensity": null, "raman_active": true, "kinetic_energy": "Cu 92%"}, {"frequency_cm-1": 81, "symmetry": "B2 (∥ c)", "relative_intensity": 0, "raman_active": true, "kinetic_energy": "Cd 64%, Ge 20%"}, {"frequency_cm-1": 107, "symmetry": "E (⊥ c)", "relative_intensity": 0, "raman_active": true, "kinetic_energy": "Cu 72%, Ge 18%"}, {"frequency_cm-1": 150, "symmetry": "B2 (∥ c)", "relative_intensity": 4, "raman_active": true, "kinetic_energy": "Cu 63%, Ge 20%, S 16%", "motion": "stretches Cu–S"}, {"frequency_cm-1": 159, "symmetry": "E (⊥ c)", "relative_intensity": 8, "raman_active": true, "kinetic_energy": "Cu 37%, Ge 30%, Cd 21%"}, {"frequency_cm-1": 247, "symmetry": "E (⊥ c)", "relative_intensity": 87, "raman_active": true, "kinetic_energy": "S 73%, Cu 17%", "motion": "stretches Cu–S"}, {"frequency_cm-1": 269, "symmetry": "E (⊥ c)", "relative_intensity": 25, "raman_active": true, "kinetic_energy": "S 86%"}, {"frequency_cm-1": 278, "symmetry": "A2", "relative_intensity": null, "raman_active": false, "kinetic_energy": "S 100%", "motion": "stretches Cu–S"}, {"frequency_cm-1": 283, "symmetry": "B2 (∥ c)", "relative_intensity": 46, "raman_active": true, "kinetic_energy": "S 73%, Ge 16%"}, {"frequency_cm-1": 292, "symmetry": "A1", "relative_intensity": null, "raman_active": true, "kinetic_energy": "S 100%"}, {"frequency_cm-1": 296, "symmetry": "B1", "relative_intensity": null, "raman_active": true, "kinetic_energy": "S 92%", "motion": "stretches Cu–S"}, {"frequency_cm-1": 337, "symmetry": "A1", "relative_intensity": null, "raman_active": true, "kinetic_energy": "S 100%", "motion": "stretches Ge–S"}, {"frequency_cm-1": 359, "symmetry": "E (⊥ c)", "relative_intensity": 100, "raman_active": true, "kinetic_energy": "S 74%, Ge 26%", "motion": "stretches Ge–S"}, {"frequency_cm-1": 375, "symmetry": "B2 (∥ c)", "relative_intensity": 42, "raman_active": true, "kinetic_energy": "S 73%, Ge 27%", "motion": "stretches Ge–S"}]}, "structure": {"cell": {"a": 5.495, "c": 10.474}, "sites": [["Cu", "4d", 0, 0.5, 0.25], ["Cd", "2a", 0, 0, 0], ["Ge", "2b", 0, 0, 0.5], ["S", "8i", 0.2267, 0.2267, 0.3663]], "relaxed_in": "r²SCAN", "starting_structure": "a calculated one from the Alexandria database"}, "ground_state": {"method": "r²SCAN", "program": "dft", "energy_above_hull_meV_per_atom": 0, "magnetic_order": "none"}, "notes_on_the_results": {"notes": ["The second strongest line, at 247 cm⁻¹, is 87% as strong as the strongest, so a small error could make them change places.", "The Born charges, as means over directions and each element's atoms, are 0.77 for Cu, 2.33 for Cd, 2.92 for Ge and −1.69 for S. A line's dipole needn't follow from the mean Born charges, since their principal values run from −2.51 to −1.02 for S."]}, "run_times": {"this_property": ["r²SCAN DFPT Γ-point phonons, permittivity and Born charges with their ground state (8 atoms, 245 k-points, further k-points of its own for the field's response): 57 s on 16 vCPUs (AMD EPYC)."]}}